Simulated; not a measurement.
{"film": "amorphous In–Ga oxide (In:Ga = 1:5)", "defect": "a doubly ionised oxygen vacancy", "series": "Oxygen vacancies in whole cells of amorphous In–Ga–Zn oxides, from film to film", "method": "Plane-wave PAW DFT in our DFT code, at the one k-point (¼, ¼, ¼) and at the film's own fixed lattice. r²SCAN found the structures, with the middle of a smooth cutoff at 330 eV in the searches and then at 540 eV. HSE06, DD-PBE0 and HISS are single points at those structures, at 510 eV. DD-PBE0 has 1/ε∞ = 0.298 of exact exchange, by the film's calculated ε∞, and HISS is a double range-separated hybrid. An even number of electrons was relaxed without spin, and then tested for a lower magnetic state in r²SCAN, but not in the hybrids. \"HSE06, relaxed\" has each structure converged again in HSE06. The search alone was at the k-point (½, ½, ½). A site is named by the metals about its O in the perfect film. A vacancy's site is the O's place that is left over when all O are matched to those by the least movement. The vacancy was relaxed at every O, and again with each near O halfway into it. Further starts came from a learned potential, which relaxed nine hard shakes at every O, and annealed the 16 lowest sites for 16 ps at up to 900 K. The neutral vacancy was relaxed at every O and about the lowest ionised forms, with metals drawn together, but had no anneal of its own, which may raise the level. A neutral form counts only if it keeps its electrons, though one that gives them to the conduction band may lie lower. A minimum or a hop wasn't kept if its atoms that move over 0.5 Å (16 or more, for a neutral form) form a chain across the cell, and so join their own images. A glass can relax for good when it's disturbed. So at low or limiting minima the defect was undone and the film relaxed, and any gain of over 0.05 eV was added back there, and at each minimum that is nearer to that film than to the first. That test can miss a gain, so a low site may still owe some of its depth to one. It can also find a gain that a form hadn't taken, which puts that form too high. A vacancy's O was put back in its own place and in other holes, 24 of them for the lowest sites. A minimum's chain across the cell was counted from the first film. But once the search had ended, up to two refused minima of charge +2 were tested further, if they lay over 0.05 eV under the lowest and had no chain as counted from a film that had relaxed for good. Each was kept if it stayed that low after more tests for a gain, and also after allowing for its change against plain vacancies in a cell four times as large. A gain that those tests found was also added back at any kept minimum that is nearer to its film than to every earlier one. The table's energies are r²SCAN single points at 540 eV on the search's structures. An O's lowest minimum may also be one that the search for hops came upon, and the low sites were searched hardest. The cell's lowest were relaxed again at 540 eV. A linear fit of ours, of the hybrids' energies to interatomic distances, then picked any further minima of charge +2 that a hybrid might put under the lowest, and up to three of those were converged too. One was passed over if it lay in another relaxed film, or if its own or a neighbour's undoing showed a gain in r²SCAN, or by that fit one of over half its depth in a hybrid. No value is the fit's. A formation energy has the Fermi level at the same method's conduction edge, with the atoms at rest, counts O from ½O₂ and H from ½H₂, and has Kumagai and Oba's correction for a charge's images, as the mean over the cell's converged structures at that charge. The level is the Fermi level at which the lowest forms that were found at the two charges tie, wherever they lie in the cell. It's counted from that edge, so one in the gap is negative. Lengths, charges and harmonic wavenumbers are r²SCAN's. In, Ga and Zn count as bonded to O within 2.65, 2.35 and 2.5 Å, and to H within 2.45, 2.2 and 2.25. A bond to O is broken or made if it passes that by 0.15 Å on both sides.", "film's_making": "The film is modelled by 8 cubic, periodic and stoichiometric cells of 180 atoms, with no surface and no hydrogen of their own. A learned potential cooled each from a melt, at 10 K/ps from 1,900 to 700 K, at no pressure. r²SCAN relaxed the cells to zero pressure, though a cube keeps a shear stress of about 1 GPa, and aged them: it put a vacancy (neutral, and +2) or a proton at each O, or a hydride beside each metal atom, relaxed, undid that and relaxed again, and kept any form that was over 0.04 eV lower with no O–O or metal–metal bond. A wider search can still find lower ones. A sputtered or ALD film isn't made so, and its structure may differ.", "known_errors": "In six cells of different compositions, r²SCAN's search for the ionised vacancy went on with more starts at every O, about 65% more hops and a longer anneal at 1,000 K, which lowered the lowest site in two, by 0.05 and 0.15 eV (2 and 10% of the long-range barrier). None of those cells was of lowered density. A minimum that is nearer to several relaxed films than to the first takes the greatest of their gains, which may be too much. At the search's own sites every method takes r²SCAN's gain, which the lowest has in about a third of the cells. Some of a site's depth in a hybrid may be a gain of the film's that r²SCAN lacks. The remaining tests were of defects at single sites in such films. Forms in five compositions were relaxed again in cells eight times as large, in r²SCAN at the lower cutoff and with no new search. Some bare vacancies then gave their electrons to the band, and fell by 0.4 to 1.5 eV (30% of r²SCAN's gap or more), so the small cell can hold forms that a film wouldn't. They were all three neutral ones whose filled level lay within 0.3 eV of the conduction edge, three of 13 from there to 0.7, and seven of nine at +1 within 0.6, but none of 13 deeper forms. With electrons kept at the defect, 39 levels moved by 0.05 eV (root mean square; 4% of that gap), and 81 formation energies by 0.06, but 20 others, in which more than five atoms move over 0.5 Å, by 0.18 (15%). At the same structures, 16 r²SCAN levels differed in VASP by 0.04 eV, and 40 formation energies by 0.07 (root mean squares; 3 and 5% of the gap). From each method's conduction edge, 29 levels lay on average 0.57 eV higher in r²SCAN than in the RPA with G₀W₀'s edge, and 0.40 higher in HSE06 (19 and 14% of G₀W₀'s gap). DD-PBE0's and HISS's differed from the RPA's by 2 and 5% of it (root mean squares), though their gaps are 17% wider.", "lab_check": "We found no measured thermodynamic level or formation energy of this defect in an amorphous film, so those and their trends with composition are unchecked. In crystalline ZnO, each method makes the vacancy deep, with no stable +1 charge, as is observed. Its filled level's depth there was 32% (1.0 eV) less than its absorption peak's energy in HSE06, which misses our bar of 0.8 eV, and 9 to 11% less in DD-PBE0 and HISS. With no bar set, 53 neutral vacancies' filled levels in amorphous InGaZnO₄ were compared with the mean optical depths of states in two sorts of transistor, which were put down to vacancies only by comparison with DFT. On average HSE06's were 17 and 31% too shallow, DD-PBE0's 36 and 13% too deep, and HISS's within 15%. HSE06's gap of amorphous InGaZnO₄ is 21% under measured ones, and DD-PBE0's and HISS's are 8 to 9% over.", "cell": {"name": "cell 8", "atoms": "In12 Ga60 O108", "side_Å": 12.98, "film's_density_g/cm³": 5.5, "defects_per_cm³": "5e+20"}, "table_in_r²SCAN": {"columns": "the O that was taken out and its metals; after a plain relaxation, the O whose place is vacant, the furthest move of an atom in Å and the energy; and the energy of the lowest minimum that was found with the first O's place vacant. Energies are in eV, over the table's lowest.", "rows": ["72 InGa2 72 1.2 2.42 2.42", "73 Ga3 73 0.9 2.69 2.67", "74 Ga3 74 0.7 2.04 1.77", "75 InGa2 75 1.3 2.42 2.08", "76 In2Ga 76 1.3 1.88 1.88", "77 InGa2 77 1.2 2.26 1.64", "78 InGa2 78 0.9 2.43 2.43", "79 InGa2 79 0.9 1.40 0.39", "80 Ga3 80 0.4 0.96 0.96", "81 Ga3 81 1.0 0.84 0.46", "82 InGa2 82 0.5 2.62 1.40", "83 InGa3 151 1.5 0.05 0.24", "84 In2Ga 84 1.2 1.50 0.83", "85 InGa2 85 1.1 2.89 2.41", "86 Ga3 173 2.2 1.13 2.13", "87 InGa2 87 0.8 1.32 0.79", "88 InGa2 88 0.9 1.96 1.96", "89 Ga3 89 0.8 1.90 0.28", "90 Ga3 90 0.9 1.16 1.02", "91 Ga3 91 1.0 2.00 2.00", "92 InGa2 92 0.9 2.37 2.37", "93 InGa2 149 2.3 1.40 4.10", "94 In2Ga2 94 0.5 3.09 2.54", "95 InGa2 95 0.9 2.42 2.38", "96 Ga3 96 1.2 2.73 2.73", "97 InGa2 97 1.2 2.79 2.79", "98 InGa2 98 0.9 1.73 1.73", "99 InGa2 74 1.6 1.77 none", "100 Ga3 152 1.5 2.14 3.03", "101 InGa2 101 0.8 1.78 1.78", "102 Ga3 102 1.7 2.20 2.20", "103 Ga3 103 1.4 2.93 2.14", "104 Ga2 90 1.5 1.33 1.23", "105 Ga3 105 1.3 1.22 0.91", "106 InGa2 106 1.0 2.03 2.00", "107 Ga3 107 1.2 2.99 2.99", "108 Ga3 108 1.1 1.64 1.04", "109 Ga3 109 1.3 3.01 2.51", "110 InGa2 110 0.9 3.12 1.46", "111 Ga3 160 2.0 0.90 1.30", "112 Ga3 112 1.4 0.58 0.58", "113 In2Ga 113 1.3 1.97 1.97", "114 Ga3 114 0.5 3.69 3.38", "115 InGa3 115 0.9 1.97 1.97", "116 InGa2 80 2.6 0.96 2.53", "117 Ga3 117 1.1 3.09 3.09", "118 Ga3 118 0.7 1.48 1.35", "119 Ga3 119 1.2 1.29 1.29", "120 Ga3 120 1.2 2.74 1.96", "121 InGa2 121 0.6 1.36 1.27", "122 Ga3 140 2.0 1.80 1.34", "123 In2Ga2 80 2.3 0.96 1.79", "124 InGa2 124 0.5 2.54 2.39", "125 In2Ga 125 0.8 2.05 2.05", "126 Ga3 126 0.7 1.84 1.62", "127 InGa2 151 2.5 0.14 0.62", "128 InGa2 80 2.4 0.96 none", "129 In2Ga 129 1.1 1.57 1.55", "130 In2Ga 130 0.6 0.19 0.19", "131 Ga3 131 2.0 2.19 2.19", "132 InGa2 132 1.1 2.38 1.92", "133 InGa2 80 3.5 0.96 none", "134 Ga3 134 0.7 2.50 2.49", "135 InGa2 135 1.3 2.54 1.94", "136 InGa2 136 1.1 1.39 0.93", "137 InGa2 137 1.3 1.86 1.67", "138 Ga3 138 1.0 2.50 2.22", "139 Ga3 139 1.0 1.87 1.87", "140 Ga3 160 2.0 1.20 0.97", "141 In3Ga 130 2.2 0.19 1.78", "142 Ga3 142 0.9 1.70 1.70", "143 Ga3 143 1.5 2.54 2.43", "144 InGa2 144 0.9 1.81 1.44", "145 Ga3 151 2.8 0.10 1.29", "146 Ga2 146 0.8 2.16 1.37", "147 Ga3 147 1.6 3.59 3.59", "148 Ga4 160 1.8 2.20 2.68", "149 InGa2 149 0.7 1.40 1.40", "150 InGa2 129 2.4 1.55 2.77", "151 Ga3 151 1.1 0.05 0.00", "152 Ga4 152 1.0 2.32 2.14", "153 Ga3 160 1.7 2.11 none", "154 InGa2 154 1.2 1.77 1.74", "155 Ga3 130 1.4 1.00 0.83", "156 Ga3 156 0.6 1.57 1.53", "157 Ga3 157 1.6 1.83 1.52", "158 Ga3 158 0.5 2.96 2.87", "159 InGa2 121 1.9 1.48 3.21", "160 Ga3 160 1.1 1.25 0.90", "161 In3Ga 161 0.5 2.26 2.15", "162 InGa2 162 1.0 3.15 2.34", "163 Ga3 163 0.9 2.20 2.20", "164 Ga3 164 0.9 2.45 2.45", "165 InGa3 165 0.7 2.31 2.31", "166 InGa2 166 1.0 2.13 2.13", "167 Ga3 167 1.1 1.37 1.37", "168 Ga3 173 2.5 1.13 2.27", "169 InGa2 80 2.7 0.96 none", "170 Ga3 170 0.9 2.51 2.51", "171 InGa2 81 1.9 1.16 1.89", "172 InGa2 172 1.3 2.80 2.80", "173 Ga4 173 0.9 1.13 1.13", "174 Ga4 174 0.7 1.15 0.93", "175 Ga3 160 2.3 1.25 2.17", "176 In2Ga2 130 1.5 0.96 none", "177 Ga3 177 1.3 1.36 0.90", "178 Ga3 118 2.2 1.48 2.54", "179 Ga3 87 2.2 1.40 2.43"], "after_a_plain_relaxation": {"mean_eV": 1.82, "standard_deviation_eV": 0.78, "mean_by_metals_eV": {"InGa3": "1.44 at 3 sites", "In2Ga": "1.53 at 6 sites", "In2Ga2": "1.67 at 3 sites", "Ga4": "1.70 at 4 sites", "Ga3": "1.86 at 50 sites", "InGa2": "1.91 at 38 sites"}}}, "cell's_gap_eV": {"r²SCAN": 1.92, "HSE06": 3.04, "DD-PBE0": 4.22, "HISS": 4.04, "HSE06, relaxed": 3.08}, "lowest_at_charge_+2": [{"site": "O 151 (Ga3)", "its_metals_in_the_perfect_film_(and_how_many_O_each_has)": "Ga at 1.93 Å (5 O), Ga at 1.94 Å (5 O), Ga at 1.99 Å (5 O)", "film's_change": {"furthest_move": "O by 0.93 Å", "move_over_0.5_Å": "4 O and 1 Ga", "bonds_broken": "1 In–O and 1 Ga–O", "bonds_made": "1 In–O and 2 Ga–O"}, "atoms_within_3.5_Å_xyz": "O -1.58 -0.41 0.12; O 0.76 -1.05 1.42; Ga -0.65 -1.92 0.58; Ga 0.31 0.65 -2.23; Ga -1.63 1.06 1.46; O 1.12 1.89 -1.14; O 0.05 1.89 1.77; Ga 1.55 1.99 0.68; O 0.85 -1.08 -2.52; Ga 2.58 -0.90 1.25; O -1.53 0.60 -2.54; O 2.95 0.77 0.57; Ga -2.91 0.28 -1.14; O -1.47 -0.12 2.90; O 2.67 -1.83 -0.50; Ga 0.39 -0.42 3.26; O -0.21 -3.24 -0.70; O -2.98 1.77 0.23", "formation_energy_eV": {"r²SCAN": 2.39, "HSE06": 2.59, "DD-PBE0": 3.61, "HISS": 3.53, "HSE06, relaxed": 2.64}}, {"site": "O 151 (Ga3)", "its_metals_in_the_perfect_film_(and_how_many_O_each_has)": "Ga at 1.93 Å (5 O), Ga at 1.94 Å (5 O), Ga at 1.99 Å (5 O)", "film's_change": {"furthest_move": "O by 1.10 Å", "move_over_0.5_Å": "1 O", "bonds_broken": "1 In–O", "bonds_made": "1 In–O and 1 Ga–O"}, "atoms_within_3.5_Å_xyz": "O -1.44 -0.32 0.06; Ga -0.76 -1.94 0.52; Ga 0.31 0.67 -2.21; O 0.85 -1.57 1.50; Ga -1.57 1.10 1.46; O 1.10 1.93 -1.12; O 0.08 1.93 1.78; Ga 1.57 2.05 0.69; O 0.80 -1.07 -2.51; Ga 2.56 -0.91 1.23; O 2.89 0.76 0.54; O -1.53 0.65 -2.57; Ga -2.88 0.32 -1.16; O -1.39 -0.16 2.86; O 2.68 -1.81 -0.54; O -0.22 -3.27 -0.70; O -2.94 1.78 0.23; Ga 0.38 -0.54 3.38", "formation_energy_eV": {"r²SCAN": 2.44, "HSE06": 2.68, "DD-PBE0": 3.72, "HISS": 3.68, "HSE06, relaxed": 2.74}}, {"site": "O 151 (Ga3)", "its_metals_in_the_perfect_film_(and_how_many_O_each_has)": "Ga at 1.93 Å (5 O), Ga at 1.94 Å (5 O), Ga at 1.99 Å (5 O)", "film's_change": {"furthest_move": "O by 1.07 Å", "move_over_0.5_Å": "2 O and 1 Ga", "bonds_broken": "2 In–O", "bonds_made": "1 In–O and 1 Ga–O"}, "atoms_within_3.5_Å_xyz": "O -1.44 -0.34 0.03; Ga 0.32 0.67 -2.18; Ga -1.53 1.04 1.43; O 0.85 -1.58 1.53; Ga -1.14 -2.13 0.37; O 1.10 1.94 -1.09; O 0.10 1.91 1.79; Ga 1.59 2.04 0.71; O 0.79 -1.07 -2.49; Ga 2.55 -0.93 1.22; O 2.90 0.74 0.54; O -1.50 0.71 -2.59; Ga -2.86 0.39 -1.17; O -1.40 -0.16 2.87; O 2.71 -1.83 -0.54; Ga 0.40 -0.53 3.32; O -2.88 1.78 0.24; O -0.19 -3.34 -0.70", "formation_energy_eV": {"r²SCAN": 2.48, "HSE06": 2.75, "DD-PBE0": 3.82, "HISS": 3.83, "HSE06, relaxed": 2.8}}], "lowest_at_charge_0,_from_228_starts": [{"site": "O 83 (InGa3)", "trapped_electrons": {"of_the_highest_filled_level": "In with 4 O has 28% (and gains 0.83 e), In with 6 O has 8% (and gains 0.15 e)", "closest_of_those_metals": "In–In at 3.03 Å, against 3.43 in the perfect film"}, "film's_change": {"furthest_move": "O by 1.14 Å", "move_over_0.5_Å": "4 O and 1 Ga", "bonds_broken": "2 In–O", "bonds_made": "1 In–O and 3 Ga–O"}, "atoms_within_3.5_Å_xyz": "O 1.21 0.62 -0.45; Ga 1.16 -1.18 0.00; O -1.99 0.65 -0.27; O -0.53 -2.01 -0.51; Ga -0.66 1.47 -1.56; Ga 0.87 2.02 1.05; In -1.95 -1.23 0.82; O 0.91 0.78 2.45; O -0.81 -0.27 -2.67; O -0.16 2.79 -0.29; O 1.27 -2.15 1.58; O -1.07 -1.03 2.68; Ga -1.45 -1.89 -2.13; Ga 2.32 1.32 -1.98; O 2.11 -2.43 -1.00", "formation_energy_eV": {"r²SCAN": 2.89, "HSE06": 2.7, "DD-PBE0": 2.84, "HISS": 3.28, "HSE06, relaxed": 2.68}}, {"site": "O 151 (Ga3)", "trapped_electrons": {"of_the_highest_filled_level": "In with 4 O has 27% (and gains 0.80 e), In with 6 O has 9% (and gains 0.18 e)", "closest_of_those_metals": "In–In at 3.00 Å, against 3.43 in the perfect film"}, "film's_change": {"furthest_move": "O by 1.14 Å", "move_over_0.5_Å": "4 O and 1 Ga", "bonds_broken": "3 In–O and 1 Ga–O", "bonds_made": "1 In–O and 3 Ga–O"}, "atoms_within_3.5_Å_xyz": "O -1.35 -0.44 -0.07; Ga -1.41 0.93 1.32; Ga 0.24 0.60 -2.14; O 0.95 1.91 -1.06; O 0.92 -1.56 1.61; Ga -1.26 -2.22 0.28; Ga 1.55 2.03 0.70; O 0.12 1.89 1.85; O 0.74 -1.12 -2.48; O 2.84 0.72 0.56; Ga 2.59 -1.00 1.16; O -2.48 1.80 0.08; Ga -2.88 0.41 -1.18; O -1.37 -0.19 2.83; O -1.54 0.73 -2.65; O 2.70 -1.91 -0.55; Ga 0.45 -0.52 3.34; O -0.23 -3.39 -0.74", "formation_energy_eV": {"r²SCAN": 2.89, "HSE06": 2.69, "DD-PBE0": 2.82, "HISS": 3.23, "HSE06, relaxed": 2.68}}], "level_(+2/0)_from_the_conduction_edge_eV": {"r²SCAN": 0.25, "HSE06": 0.05, "DD-PBE0": -0.39, "HISS": -0.15, "HSE06, relaxed": 0.02}, "methods_agree_on_its_sign": false, "notes": ["The defect was undone at 56 minima of charge +2, and the film gained under 0.05 eV at each."], "run_times": ["rough r²SCAN relaxations of a search, in our DFT code, 134 runs (179 atoms): 242 to 2,140 s each on 4 vCPUs (AMD EPYC, Intel Xeon).", "relaxations with a learned potential, and not DFT, 2 runs (179 atoms): 120 to 121 s each on one shared H100.", "anneals by molecular dynamics, and relaxations with a learned potential, and not DFT, 2 runs (179 atoms): 332 to 385 s each on one shared H100.", "r²SCAN single points at the search's sites, with the search for lower states, in our DFT code, 7 runs (179 atoms): 84 to 107 s each on one H100.", "r²SCAN relaxation and single point, in our DFT code, 11 runs (179 to 180 atoms): 235 to 837 s each on 8 vCPUs (AMD EPYC, Intel Xeon).", "single points in HSE06, DD-PBE0, HISS, with the search for lower states, in our DFT code, 18 runs (179 to 180 atoms): 40 to 75 s each on one H100.", "HSE06 relaxation and single point, in our DFT code, 11 runs (179 to 180 atoms): 21 to 47 s each on one H100.", "rough r²SCAN relaxations of a search, in our DFT code (180 atoms): 34 s on 8 vCPUs (AMD EPYC).", "single points in r²SCAN, HSE06, DD-PBE0, HISS, with the search for lower states, in our DFT code (180 atoms): 133 s on one H100.", "single points in HSE06, with the search for lower states, in our DFT code (180 atoms): 40 s on one H100.", "the whole cell's rough r²SCAN force constants, by finite differences, in our DFT code, 15 runs (179 atoms): 133 to 167 s each on one H100.", "r²SCAN saddle search and single point, in our DFT code, 7 runs (179 atoms): 329 to 701 s each on 8 vCPUs (Intel Xeon).", "HSE06 saddle search and single point, in our DFT code, 7 runs (179 atoms): 29 to 53 s each on one H100.", "the molecule O₂ in each method, in our DFT code (2 atoms): 52 s on one H200."]}